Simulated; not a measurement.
{"what": "Modifying a surface, as before an etch: added N, on bare NiSi(010), in the setting Pnma, whose b is the shortest axis", "coverage": "12 N atoms in the cell, which is 10.6 per nm², or 3 for each (1×1) cell of the unreconstructed face", "series": "The coverage changes, through 1, 4, 8, 12 and 16 in the cell.", "method": "Plane-wave PAW DFT in our DFT code, with a smooth cutoff centred on 570 eV, a shifted 3×3 mesh, a dipole correction, and Gaussian smearing of 0.2 eV, extrapolated to zero. Slabs and gases were relaxed in r²SCAN+rVV10. RPBE and rev-vdW-DF2 are single points on the r²SCAN+rVV10 structures and lattice, and of those only rev-vdW-DF2 has dispersion. The cell keeps the untreated lattice, so a modified layer can be strained. Energies have no zero-point, thermal or spin–orbit terms, and none is a barrier. Each slab's energy had a search for lower electronic states, spin-polarised ones included. Each gas is the lowest of a few shapes, in each functional's own lowest spin, which needn't be the measured ground state.", "starting_surface": "Ni₄₀Si₄₀, over 112.9 Å². The slab was cut from the bulk crystal, with 5 atomic layers. The lowest 2 are held at the bulk's places. This five-layer slab takes a (1×2) distortion of up to 0.5 Å, which is calculated and not a measured one, and an adsorbate can change it.", "search": "Basin hopping with short anneals, on the learned potentials PET-MAD-XS and PET-MAD-S (1.6), which have no spin, tried 12,858 structures, with the added atoms on the surface, in its bonds and beneath it. From the lowest, 400 more were tried on another learned potential. The lowest structures at a neighbouring coverage (after a further search) and with other added elements were also tried here, first on a learned potential. The surface's own atoms could move, but none was added or lost. A structure didn't count if a molecule had come off, if two like added atoms had bonded, if one lay among the held atoms, or if it stood over 6 Å above the starting top. DFT calculated 24 of them and relaxed 12, with PET-MAD-S choosing the optimiser's steps. DFT ranked them without spin, apart from the few that had a search for lower states, and then tried 21 of the others again with spin. The lowest in this cell needn't be the real surface's form, nor one that it can reach.", "known_errors": "This surface's values haven't been checked against measurements. On elemental metals, r²SCAN+rVV10 overbound 14 measured adatoms by a mean 12% of their bonds (0.41 eV), and RPBE erred by 5%. Against nine measured enthalpies of reactions among main-group gases, the bare electronic energies were off by a mean 2% (0.16 eV) in r²SCAN+rVV10, 8% in RPBE, 5% in rev-vdW-DF2 and 2% in HSE06. Against four of tungsten's fluorides, which also lack spin–orbit coupling, r²SCAN+rVV10 overbound by a mean 7% (0.9 eV). Removal energies haven't been checked against measurements, and aren't etch rates. They can jump by several eV between coverages, with how well the hole heals. Of about 1,600 whose remaining atoms another calculation also reached, a fifth were over 10% lower with the rest in its lowest known form. RPBE's removal energies can be far below the others'. In one test each on Si, TiN and HfO₂, relaxing the slabs in RPBE at its own volume raised them by 1, 5 and 19% (up to 0.65 eV), which closed under a fifth of that difference. A second search, twice as hard and from another seed, ended over 0.05 eV a cell above or below the first in 3 of 78 plain overlayers, and in 33 of 76 rebuilt layers. Those 33 differed by a median 3% of the mean reaction energy (0.04 eV), and four by over 10%. On the same structures and one k-point, VASP differed from our DFT code by a mean 0.7% in both 173 reaction energies (0.01 eV) and 100 removal energies (0.03 eV). Lower structures can still have been missed. A rebuilt layer's shift of levels depends on the structure that its search ended in, which all the methods share. In 76 such layers a second search moved it by a mean 22% (0.24 eV) in r²SCAN+rVV10, and by up to 2 eV, with a change of sign. It moved 78 plain overlayers' shifts by a mean 4%, and seven of those by 0.05 to 0.5 eV.", "lowest_structure_in_r²SCAN+rVV10": "Back bonds broken in the cell: 45. Added atoms that lie beneath a neighbour: 0. Atoms other than H, N, O, S and halogens that lie over 1.2 Å from the starting places that they best match: 9 Ni (up to 3.5 Å) and 13 Si (up to 2.4 Å; 2 lifted by over 1.5 Å, and at most 2.2). With so many moved, another matching of the atoms could give far fewer broken and new bonds. New bonds among the surface's own atoms: 18 Ni–Si, 18 Ni–Ni and 1 Si–Si.", "reaction_energies_eV (negative is downhill)": [{"reaction": "1/2 N₂(g) → N(surface)", "mean_from_the_starting_surface": {"r²SCAN+rVV10": -0.98, "RPBE": -0.29, "rev-vdW-DF2": -0.78}, "methods_on_its_sign": "they agree", "mean_from_8_to_12_in_the_cell": {"r²SCAN+rVV10": -0.53, "RPBE": 0.22, "rev-vdW-DF2": -0.29}}, {"reaction": "N(g) → N(surface)", "mean_from_the_starting_surface": {"r²SCAN+rVV10": -5.78, "RPBE": -5.34, "rev-vdW-DF2": -5.94}, "methods_on_its_sign": "they agree"}, {"reaction": "NH₃(g) → N(surface) + 3/2 H₂(g)", "mean_from_the_starting_surface": {"r²SCAN+rVV10": 0.01, "RPBE": 0.52, "rev-vdW-DF2": 0.06}, "methods_on_its_sign": "too near zero to tell"}], "taking_off_an_atom": {"about": "The energy to take one atom of the surface into the gas, alone or with ligands from within 5 Å. PET-MAD-S ranked up to 12 unlike atoms that have enough within that reach, mostly with only their own and the nearest others, and DFT relaxed what the easiest of those left behind. That had no further search, so each value is an upper bound on its reaction's energy in this cell. A lone atom was taken from a modified site. Bonds and moves are net changes, since a like atom can drop into the hole. Only these products were tried.", "from_this_surface": [{"leaves_as": "Ni(g)", "its_unpaired_electrons_in_r²SCAN+rVV10": 2, "energy_eV": {"r²SCAN+rVV10": 5.28, "RPBE": 4.53, "rev-vdW-DF2": 5.37}, "methods_on_the_sign": "they agree", "bonds_cut": {"Ni–Ni": 3, "Ni–Si": 5, "Ni–N": 1}, "atoms_tried": 8, "largest_move_of_the_rest_Å": 0.46}], "from_the_starting_surface": [{"leaves_as": "Ni(g)", "its_unpaired_electrons_in_r²SCAN+rVV10": 2, "energy_eV": {"r²SCAN+rVV10": 5.79, "RPBE": 5.2, "rev-vdW-DF2": 5.89}, "methods_on_the_sign": "they agree", "bonds_cut": {"Ni–Si": 4}, "atoms_tried": 3, "largest_move_of_the_rest_Å": 0.39, "with_the_rest_in_its_lowest_known_form": {"about": "Another calculation reached a lower structure of the remaining atoms, by taking NiO off the surface with added O (1 in the cell). Getting there from this one may take several hops, which weren't calculated.", "energy_eV": {"r²SCAN+rVV10": 5.63, "RPBE": 5.11, "rev-vdW-DF2": 5.75}}}]}, "the_modified_layer": {"about": "All in r²SCAN+rVV10, as means over each group. For the surface's own atoms, two numbers are the values before and after the modification. Bonds are judged by distance. A back bond joins two of the starting surface's atoms, other than H and terminal groups, and counts as broken once it's 25% longer or another atom has gone into it. ICOHP (more negative for a stronger covalent bond, and not a bond energy) and the bond order ICOBI come from our DFT code's own, still provisional projection, and compare only between bonds of the same elements. Bader's charges are left out where their basins are in doubt. Löwdin's depend on the projection, and show only trends.", "added_atoms": [{"atoms": "4 N, bonded to 1 Ni and 3 Si", "height_over_those_Å": 0.79, "Bader_charge_e": -2.29, "Löwdin_charge_e": -0.91, "N–Ni": {"length_Å": 2.245, "range_Å": [2.21, 2.28], "ICOHP_eV": -0.67, "ICOBI": 0.11}, "N–Si": {"length_Å": 1.776, "range_Å": [1.73, 1.87], "ICOHP_eV": -7.31, "ICOBI": 0.74}}, {"atoms": "4 N, bonded to 3 Si", "height_over_those_Å": 0.48, "Bader_charge_e": -2.34, "Löwdin_charge_e": -0.93, "N–Si": {"length_Å": 1.76, "range_Å": [1.69, 1.83], "ICOHP_eV": -7.59, "ICOBI": 0.78}}, {"atoms": "2 N, bonded to 2 Ni and 2 Si", "height_over_those_Å": 0.81, "Bader_charge_e": -2.02, "Löwdin_charge_e": -0.95, "N–Si": {"length_Å": 1.736, "range_Å": [1.72, 1.77], "ICOHP_eV": -8.48, "ICOBI": 0.88}, "N–Ni": {"length_Å": 2.09, "range_Å": [1.99, 2.2], "ICOHP_eV": -1.62, "ICOBI": 0.24}}, {"atoms": "2 N, bonded to 1 Ni and 2 Si", "height_over_those_Å": 0.39, "Bader_charge_e": -2.09, "Löwdin_charge_e": -0.99, "N–Si": {"length_Å": 1.712, "ICOHP_eV": -8.92, "ICOBI": 0.92}, "N–Ni": {"length_Å": 1.994, "range_Å": [1.97, 2.02], "ICOHP_eV": -2.24, "ICOBI": 0.29}}], "lowest_and_highest_added_atom_over_the_starting_top_Å": [0.1, 1.13], "mean_distance_to_the_nearest_like_added_atom_Å": {"N": 2.82}, "the_surface's_atoms": [{"atoms": "6 Ni, bonded to 1 N of the added atoms", "rise_Å": -0.26, "Bader_charge_e": [-0.44, -0.31], "change_of_Löwdin_charge_e": -0.04, "back_bonds_an_atom": {"before": 5.3, "kept": 3.3, "broken": 2.0, "new": {"Ni": 1.8, "Si": 1.2}}, "kept_back_bonds": {"to": "Si", "length_Å": [2.342, 2.348], "ICOHP_eV": [-1.93, -1.83], "ICOBI": [0.298, 0.273]}}, {"atoms": "2 Ni, bonded to 2 N of the added atoms", "rise_Å": 0.48, "Bader_charge_e": [-0.41, 0.01], "change_of_Löwdin_charge_e": 0.16, "back_bonds_an_atom": {"before": 4.5, "kept": 2.5, "broken": 2.0, "new": {"Ni": 0.5, "Si": 0.5}}, "kept_back_bonds": {"to": "Si", "length_Å": [2.27, 2.294], "ICOHP_eV": [-2.16, -2.34], "ICOBI": [0.368, 0.435]}}, {"atoms": "3 Si, bonded to 1 N of the added atoms", "rise_Å": 0.25, "Bader_charge_e": [0.45, 1.1], "change_of_Löwdin_charge_e": 0.4, "back_bonds_an_atom": {"before": 5.3, "kept": 3.0, "broken": 2.3, "new": {"Ni": 1.0, "Si": 0.3}}, "kept_back_bonds": {"to": "Ni", "length_Å": [2.292, 2.342], "ICOHP_eV": [-2.18, -2.02], "ICOBI": [0.351, 0.327]}}, {"atoms": "3 Si, bonded to 2 N of the added atoms", "rise_Å": 0.94, "Bader_charge_e": [0.34, 1.92], "change_of_Löwdin_charge_e": 0.98, "back_bonds_an_atom": {"before": 5.7, "kept": 2.7, "broken": 3.0, "new": {"Ni": 0.3}}, "kept_back_bonds": {"to": "Ni, Si", "length_Å": [2.337, 2.434], "ICOHP_eV": [-2.34, -1.85], "ICOBI": [0.37, 0.309]}}, {"atoms": "1 lifted Si, bonded to 2 N of the added atoms", "rise_Å": 1.59, "Bader_charge_e": [0.79, 1.92], "change_of_Löwdin_charge_e": 0.92, "back_bonds_an_atom": {"before": 6.0, "kept": 2.0, "broken": 4.0, "new": {"Ni": 1.0}}, "kept_back_bonds": {"to": "Ni", "length_Å": [2.238, 2.36], "ICOHP_eV": [-1.9, -2.16], "ICOBI": [0.294, 0.317]}}, {"atoms": "6 Si, bonded to 3 N of the added atoms", "rise_Å": 0.51, "Bader_charge_e": [0.41, 2.55], "change_of_Löwdin_charge_e": 1.34, "back_bonds_an_atom": {"before": 5.5, "kept": 1.7, "broken": 3.8, "new": {"Ni": 0.3}}, "kept_back_bonds": {"to": "Ni", "length_Å": [2.428, 2.439], "ICOHP_eV": [-1.62, -1.71], "ICOBI": [0.261, 0.259]}}, {"atoms": "1 lifted Si, bonded to 3 N of the added atoms", "rise_Å": 2.25, "Bader_charge_e": [0.79, 2.65], "change_of_Löwdin_charge_e": 1.33, "back_bonds_an_atom": {"before": 6.0, "kept": 3.0, "broken": 3.0}, "kept_back_bonds": {"to": "Ni", "length_Å": [2.243, 2.463], "ICOHP_eV": [-2.07, -1.44], "ICOBI": [0.303, 0.201]}}], "broken_back_bonds_in_the_cell": 45}, "levels_eV": {"work_function_before_and_after": {"r²SCAN+rVV10": [4.78, 4.67], "RPBE": [4.55, 4.45], "rev-vdW-DF2": [4.87, 4.83]}, "its_change": {"r²SCAN+rVV10": -0.11, "RPBE": -0.1, "rev-vdW-DF2": -0.04}}, "other_structures": {"others_that_r²SCAN+rVV10_relaxed_to_within_0.01_to_0.2_eV_a_cell": 1, "some_with_other_sites_or_bonds (which needn't be the next lowest)": [{"r²SCAN+rVV10_energy_above_this_one_eV_a_cell": 0.13, "added_atoms": "6 N bonded to 3 Si; 2 N bonded to 1 Ni and 2 Si; 2 N bonded to 2 Ni and 2 Si; 1 N bonded to 1 Ni and 3 Si; 1 N bonded to 1 Ni and 3 Si, with at least one of those over 0.6 Å above it. Broken bonds of the surface's own: 60. New ones: 44."}, {"r²SCAN+rVV10_energy_above_this_one_eV_a_cell": 0.28, "added_atoms": "5 N bonded to 3 Si; 4 N bonded to 2 Ni and 2 Si; 2 N bonded to 1 Ni and 3 Si; 1 N bonded to 1 Ni and 2 Si. Broken bonds of the surface's own: 40. New ones: 29."}, {"r²SCAN+rVV10_energy_above_this_one_eV_a_cell": 0.71, "added_atoms": "4 N bonded to 1 Ni and 3 Si; 4 N bonded to 2 Ni and 2 Si; 2 N bonded to 1 Ni and 2 Si; 2 N bonded to 3 Si. Broken bonds of the surface's own: 40. New ones: 20."}]}, "structure": {"about": "Relaxed in r²SCAN+rVV10, in Cartesian Å, and without its 32 deepest atoms.", "cell": [[10.179, 0.0, 0.0], [0.0, 11.095, 0.0], [0.0, 0.0, 26.0]], "added": ["N 2.27 6.08 9.75", "N 10.17 1.82 9.66", "N 2.25 8.93 9.51", "N 9.88 4.65 9.50", "N 4.90 7.49 9.48", "N 9.82 7.47 9.25", "N 5.19 2.08 9.16", "N 7.56 0.61 9.06", "N 7.36 6.09 8.82", "N 9.90 10.25 8.82", "N 4.98 10.38 8.77", "N 7.42 8.89 8.71"], "others": ["Si 0.82 3.34 9.54", "Ni 2.80 4.17 9.38", "Si 3.41 1.96 9.19", "Si 3.15 7.45 9.17", "Ni 2.82 10.81 9.16", "Si 0.66 6.05 9.16", "Si 8.54 2.07 9.03", "Ni 8.00 4.23 8.92", "Si 0.65 8.84 8.86", "Si 0.78 0.54 8.66", "Si 5.70 8.82 8.64", "Si 5.69 6.17 8.50", "Si 5.89 3.58 8.50", "Si 5.94 0.70 8.38", "Si 8.30 7.40 8.26", "Si 8.28 10.31 8.17", "Ni 4.41 4.78 7.43", "Ni 0.41 4.55 7.42", "Ni 2.32 8.72 7.37", "Si 2.50 3.42 7.31", "Si 3.98 10.19 7.20", "Ni 2.49 1.08 7.17", "Ni 2.48 6.24 7.15", "Ni 0.28 7.17 7.11", "Ni 4.71 2.27 7.01", "Ni 4.59 7.74 6.97", "Ni 0.17 1.96 6.94", "Ni 8.01 1.13 6.90", "Si 8.57 3.37 6.87", "Ni 5.97 0.40 6.04", "Ni 6.13 6.07 5.99", "Ni 8.48 7.68 5.89", "Si 6.43 8.17 5.58", "Si 9.53 5.84 5.53", "Ni 7.80 10.08 5.53", "Si 6.67 2.46 5.48", "Si 9.55 0.41 5.47", "Si 1.69 7.76 5.44", "Si 3.90 0.74 5.41", "Si 3.99 6.05 5.40", "Ni 2.43 4.44 5.31", "Ni 0.03 9.32 5.30", "Si 1.66 2.22 5.30", "Ni 2.42 10.05 5.30", "Ni 4.85 9.52 5.22", "Ni 4.98 3.88 5.21", "Ni 7.68 4.53 5.21", "Ni 10.16 3.75 5.19"]}, "run_times": ["r²SCAN+rVV10 relaxation of the starting surface in our DFT code, with other functionals' single points (80 atoms): 3,146 s on 16 vCPUs (Intel Xeon).", "r²SCAN+rVV10 relaxations of a gas in our DFT code, with other functionals' single points, 5 runs (1 to 4 atoms): 29 to 468 s each on 8 vCPUs (AMD EPYC, Intel Xeon).", "r²SCAN+rVV10 relaxations with the treatment undone, in our DFT code (80 atoms): 75 s on 32 vCPUs (AMD EPYC).", "r²SCAN+rVV10 relaxations of the surfaces that products leave behind, in our DFT code, with other functionals' single points, 2 runs (79 to 91 atoms): 815 to 2,750 s each on 32 vCPUs (Intel Xeon).", "basin hopping on the learned potentials PET-MAD-XS and PET-MAD-S (1.6), 3 runs (92 atoms): 2,663 to 3,372 s each on 16 vCPUs (AMD EPYC, Intel Xeon).", "random changes to structures, with no calculation, 2 runs: 8 to 9 s each on 4 vCPUs (AMD EPYC).", "relaxations with a learned potential, and not DFT, 4 runs (92 atoms): 1 to 28 s each on one shared H100.", "r²SCAN+rVV10 relaxations of a coverage's candidates in our DFT code, with other functionals' single points, 4 runs (92 atoms): 1,915 to 6,060 s each on 32 vCPUs (AMD EPYC 9755, Intel Xeon)."]}